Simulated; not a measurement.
{"formula": "Ca2NiO4", "space_group": "I4/mmm", "property": "optical response and colour of a metal", "method": {"name": "r²SCAN+U (U = 2.4 eV on Ni)", "program": "dft", "known_error": "In our tests on 21 metals, its reflectance near 633 nm missed the measured one by 4 percentage points in the median, but by 19 to 28 in copper, TiN and AuAl₂, and in an earlier test by 38 in VN."}, "notes": ["The spectrum is that of independent particles, without local fields or spin–orbit coupling. The free electrons' damping isn't calculated, but taken as 0.1 eV. The transitions between bands are smeared by 0.1 eV, and their lifetimes, which would smooth peaks and dips, are left out.", "A reflectance is a flat surface's at normal incidence, and the colour is that of its mirror reflection in daylight. They and ε are means over polarisations. The film is free-standing and has that mean ε, and the sunlight is AM1.5G. The sphere is far smaller than the wavelength, and a value for a range is a mean over photon energy. The dip is the lowest clear local minimum from 390 to 750 nm, and its place is only rough.", "These are the figures of the magnetic order that is given, and can change much with that order. The plasma energy and colour can be far off if the moments are false.", "The lowest plasmon is taken as the first energy at which ε₁ rises through zero with an ε₂ under 2, or under 5 if that zero is sharp. The strongest peak of energy loss can lie far higher. Over 8 eV ε₁ often grazes zero, so the plasmon can be many eV wide, and another zero could have counted. Its energy hasn't been tested against measurement.", "The remaining notes are on the crystal's structure and ground state.", "r²SCAN+U can choose the wrong magnetic order, or give one to a crystal that really has none."], "caution": "The crystal's structure or ground state is in some doubt; see the notes after the results.", "values": {"unscreened_plasma_energy_of_free_electrons_eV": 2.36, "least_unscreened_plasma_energy_over_polarisations_eV": 1.71, "polarisation_of_plasmon_and_onset": "across c", "lowest_plasmon_eV": 11.01, "interband_onset_eV": null, "reflectance_percent": {"450 nm": 22, "550 nm": 24, "633 nm": 15, "650 nm": 15}, "permittivity_at_633_nm": {"ε1": 3.0, "ε2": 2.7}, "dip_in_reflectance": {"wavelength_nm": 650, "reflectance_percent": 15}, "interband_ε2": {"0.5 eV": 9.2, "0.75 eV": 4.8, "1 eV": 5.1, "1.25 eV": 5.5, "1.5 eV": 3.6, "2 eV": 2.8, "3 eV": 3.5, "5 eV": 2.1}, "colour_CIELAB": {"L*": 55, "a*": -13, "b*": -1, "C*": 13}, "sunlight_absorbed_by_an_opaque_piece_percent": 68, "daylight_through_a_10_nm_film_percent": 65, "width_of_hyperbolic_range_eV": 0.0, "absorption_of_a_small_sphere_in_water_um2_per_um3": {"400 to 700 nm": 23, "700 to 1350 nm": 19}, "mean_interband_ε2_from_800_to_2500_nm": 5.3}, "structure": {"cell": {"a": 3.719, "c": 11.593}, "sites": [["Ca", "4e", 0, 0, 0.3592], ["Ni", "2a", 0, 0, 0], ["O", "4c", 0, 0.5, 0], ["O", "4e", 0, 0, 0.1629]], "relaxed_in": "r²SCAN+U (U = 2.4 eV on Ni)", "starting_structure": "a calculated one from the Open Quantum Materials Database"}, "ground_state": {"method": "r²SCAN+U", "program": "dft", "energy_above_hull_meV_per_atom": 70, "magnetic_order": "ferrimagnetic"}, "notes_on_the_results": {"notes": ["The free electrons' plasma energy is 2.36 eV (2.6 across c and 1.7 along c). The plasmon is given for light polarised across c, where the crystal conducts best. That polarisation's ε₁ first rises through zero at 1.76 eV, but with an ε₂ of 2.7 that is too damped to count as a plasmon. With such a loss a zero counts only if its width is under a fifth of its energy, and this one's width is 0.64 eV. The lowest zero that is sharp, or has little loss, is the plasmon at 11.01 eV. By axis, the lowest plasmons are: none under 8 eV (a zero at 1.76 eV is too damped) across c and 5.96 eV (a zero at 0.60 eV is too damped) along c.", "Up to 8 eV, the mean ε₂ of the transitions between bands has local peaks of 4.8 at 2.3 eV, 3.1 at 4.2 eV and 3.5 at 5.6 eV. For light polarised across c, the ε₂ of the transitions between bands is already over 1 at 0.3 eV, the lowest energy that is looked at, so no onset is given. But it falls under 1 higher up. Counting only energies below 5 eV, it stays there longest from 3.47 eV, and that stretch ends at 5.33 eV. A clear window, in which it stays under 1 just above the plasmon, is looked for only where the plasmon lies under 5 eV.", "At 633 nm, depending on the polarisation, it reflects 14% across c and 18% along c, a contrast of 5 points by the unrounded values.", "Between 0.5 and 5 eV, a small sphere of it in water absorbs with its most prominent peak at 3.24 eV, where its cross-section for each volume is 34 μm² per μm³ and ε is 0.20 + 2.0i for the polarisation that absorbs most. The sphere's plasmon needs ε₁ near −3.5 and a small ε₂.", "From 0.60 eV to 1.75 eV, ε₁ is negative for one polarisation and positive for another, and that is the widest of several such stretches. But to count as hyperbolic it has to be larger in size than ε₂ in both, and no such range is 0.05 eV wide. Within that stretch it comes nearest at 0.97 eV, where ε is −4.9 + 6.5i across c and 3.2 + 4.1i along c.", "The remaining notes are on the crystal's structure and ground state.", "Another structure of this formula, one built by analogy with a form of Ca₂MnO₄, in space group I4_1/acd, lies 17 meV per atom below the crystal.", "The crystal comes out as a metal with its U, which suits insulators: a U favours moments, and an order of charges or orbitals that would open a gap can be missed."]}, "run_times": {"this_property": ["r²SCAN+U single point with independent-particle optics (7 atoms, 1,568 k-points, 42 empty bands, spin-polarised): 58 min on 4 vCPUs (AMD EPYC)."]}}